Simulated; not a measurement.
{"series": "The ions of M(CO)4(NMe3), in the gas", "what_changes": "the central atom, M", "about": "These values are gathered from the members' own records, and the series may have further members that aren't given here. A pair of members is compared in the methods that have both. The methods disagree on it if two put it in opposite orders, each by more than any stated margin, and it's otherwise too close to tell if one is within that margin. Signs are counted likewise. A percentage is null where the mean size is within the margin. Agreement between methods doesn't show that they're right.", "quantities": [{"quantity": "the vertical ionisation energy, in eV", "methods_and_checks": ["Single points in PySCF, in a triple-zeta basis with diffuse functions (quadruple zeta for CCSD(T)), on ωB97X-D3(BJ) structures, with a shared spin–orbit shift and, unless the value is vertical, zero-point energy. A member may never have been made. The check that follows covers only the members that are marked as within it. On 24 measured vertical ionisation energies of transition metals' compounds (d⁰ and d¹⁰ halides and oxides, metallocenes and two carbonyls), ωB97M-V is off by a mean of 0.22 eV (2.3%), which passes the limit of 5% that was set beforehand, as do its trends."], "members": [{"member": "Cr(CO)4(NMe3)", "note": "The double hybrid lies 0.79 eV outside the other functionals' range for this value. Either side may be wrong, as where one determinant describes a species badly.", "ωB97M-V": 6.99, "PBE0-D3(BJ)": 7.2, "r²SCAN-D4": 7.41, "B2GP-PLYP-D3(BJ)": 8.2}, {"member": "Mo(CO)4(NMe3)", "ωB97M-V": 7.24, "PBE0-D3(BJ)": 7.47, "r²SCAN-D4": 7.56, "B2GP-PLYP-D3(BJ)": 7.63}, {"member": "W(CO)4(NMe3)", "ωB97M-V": 7.12, "PBE0-D3(BJ)": 7.35, "r²SCAN-D4": 7.42, "B2GP-PLYP-D3(BJ)": 7.47}, {"member": "Fe(CO)4(NMe3)", "note": "The double hybrid lies 0.96 eV outside the other functionals' range for this value. Either side may be wrong, as where one determinant describes a species badly.", "ωB97M-V": 7.17, "PBE0-D3(BJ)": 7.32, "r²SCAN-D4": 7.57, "B2GP-PLYP-D3(BJ)": 8.52}, {"member": "Ru(CO)4(NMe3)", "ωB97M-V": 7.54, "PBE0-D3(BJ)": 7.64, "r²SCAN-D4": 7.71, "B2GP-PLYP-D3(BJ)": 7.88}], "agreement": {"margin": 0.05, "all methods": {"on_each_member's_sign": {"agree": 5, "disagree": 0}, "on_each_pair's_order": {"agree": 4, "disagree": 5, "too_close_to_tell": 1}}, "PBE0-D3(BJ) against ωB97M-V": {"on_each_member's_sign": {"agree": 5, "disagree": 0}, "on_each_pair's_order": {"agree": 9, "disagree": 0, "too_close_to_tell": 1}, "mean_difference": 0.184, "mean_absolute_difference_as_percent_of_the_mean_size": 2.6, "mean_absolute_difference_in_changes_between_members_as_percent_of_their_mean_size": 27.9}, "r²SCAN-D4 against ωB97M-V": {"on_each_member's_sign": {"agree": 5, "disagree": 0}, "on_each_pair's_order": {"agree": 7, "disagree": 0, "too_close_to_tell": 3}, "mean_difference": 0.322, "mean_absolute_difference_as_percent_of_the_mean_size": 4.5, "mean_absolute_difference_in_changes_between_members_as_percent_of_their_mean_size": 49.2}, "B2GP-PLYP-D3(BJ) against ωB97M-V": {"on_each_member's_sign": {"agree": 5, "disagree": 0}, "on_each_pair's_order": {"agree": 4, "disagree": 5, "too_close_to_tell": 1}, "mean_difference": 0.728, "mean_absolute_difference_as_percent_of_the_mean_size": 10.1, "mean_absolute_difference_in_changes_between_members_as_percent_of_their_mean_size": 236.1}}}, {"quantity": "the adiabatic ionisation energy, in eV", "methods_and_checks": ["Single points in PySCF, in a triple-zeta basis with diffuse functions (quadruple zeta for CCSD(T)), on ωB97X-D3(BJ) structures, with a shared spin–orbit shift and, unless the value is vertical, zero-point energy. A member may never have been made. Each ion has the lowest form that any start reached. Other isomers weren't searched for, and may lie lower. The check that follows covers only the members that are marked as within it. On 23 measured adiabatic ionisation energies of transition metals' compounds (small oxides, carbonyls, Cp compounds and three monofluorides), ωB97M-V is off by a mean of 0.22 eV (2.9%), which passes the limit of 5% that was set beforehand, as do its trends."], "members": [{"member": "Cr(CO)4(NMe3)", "note": "The methods disagree on the spin of Cr(CO)4(NMe3)⁺: the doublet is lower in r²SCAN-D4 and B2GP-PLYP-D3(BJ), by up to 0.44 eV. The relaxed Cr(CO)4(NMe3)⁺ is taken as the quartet in every method. ωB97M-V lies 0.42 eV outside the other functionals' range for this value, so the main value is unsure. In smaller compounds of transition metals where it did so, CCSD(T) usually lay towards the others. Its own record has more doubts.", "ωB97M-V": 6.32, "PBE0-D3(BJ)": 6.74, "r²SCAN-D4": 7.29, "B2GP-PLYP-D3(BJ)": 8.31}, {"member": "Mo(CO)4(NMe3)", "note": "Mo(CO)4(NMe3)⁺ has 1 new Mo–H contact at a bonding distance (2.12 Å). So this value isn't comparable with an intact ion's. ωB97M-V lies 0.34 eV outside the other functionals' range for this value, so the main value is unsure. In smaller compounds of transition metals where it did so, CCSD(T) usually lay towards the others.", "ωB97M-V": 6.83, "PBE0-D3(BJ)": 7.16, "r²SCAN-D4": 7.32, "B2GP-PLYP-D3(BJ)": 7.34}, {"member": "W(CO)4(NMe3)", "note": "W(CO)4(NMe3)⁺ has 1 new W–H contact at a bonding distance (2.14 Å). So this value isn't comparable with an intact ion's. ωB97M-V lies 0.32 eV outside the other functionals' range for this value, so the main value is unsure. In smaller compounds of transition metals where it did so, CCSD(T) usually lay towards the others.", "ωB97M-V": 6.8, "PBE0-D3(BJ)": 7.11, "r²SCAN-D4": 7.25, "B2GP-PLYP-D3(BJ)": 7.24}, {"member": "Fe(CO)4(NMe3)", "note": "The double hybrid lies 0.97 eV outside the other functionals' range for this value. Either side may be wrong, as where one determinant describes a species badly.", "ωB97M-V": 6.31, "PBE0-D3(BJ)": 6.56, "r²SCAN-D4": 6.99, "B2GP-PLYP-D3(BJ)": 7.96}, {"member": "Ru(CO)4(NMe3)", "ωB97M-V": 6.53, "PBE0-D3(BJ)": 6.69, "r²SCAN-D4": 6.84, "B2GP-PLYP-D3(BJ)": 6.95}], "agreement": {"margin": 0.05, "all methods": {"on_each_member's_sign": {"agree": 5, "disagree": 0}, "on_each_pair's_order": {"agree": 2, "disagree": 6, "too_close_to_tell": 2}}, "PBE0-D3(BJ) against ωB97M-V": {"on_each_member's_sign": {"agree": 5, "disagree": 0}, "on_each_pair's_order": {"agree": 7, "disagree": 0, "too_close_to_tell": 3}, "mean_difference": 0.294, "mean_absolute_difference_as_percent_of_the_mean_size": 4.5, "mean_absolute_difference_in_changes_between_members_as_percent_of_their_mean_size": 39.5}, "r²SCAN-D4 against ωB97M-V": {"on_each_member's_sign": {"agree": 5, "disagree": 0}, "on_each_pair's_order": {"agree": 4, "disagree": 2, "too_close_to_tell": 4}, "mean_difference": 0.58, "mean_absolute_difference_as_percent_of_the_mean_size": 8.8, "mean_absolute_difference_in_changes_between_members_as_percent_of_their_mean_size": 102.0}, "B2GP-PLYP-D3(BJ) against ωB97M-V": {"on_each_member's_sign": {"agree": 5, "disagree": 0}, "on_each_pair's_order": {"agree": 2, "disagree": 6, "too_close_to_tell": 2}, "mean_difference": 1.0, "mean_absolute_difference_as_percent_of_the_mean_size": 15.3, "mean_absolute_difference_in_changes_between_members_as_percent_of_their_mean_size": 286.2}}}, {"quantity": "the adiabatic electron affinity, in eV", "methods_and_checks": ["Single points in PySCF, in a triple-zeta basis with diffuse functions (quadruple zeta for CCSD(T)), on ωB97X-D3(BJ) structures, with a shared spin–orbit shift and, unless the value is vertical, zero-point energy. A member may never have been made. Each ion has the lowest form that any start reached. Other isomers weren't searched for, and may lie lower. The check that follows covers only the members that are marked as within it. On 36 measured adiabatic electron affinities of transition metals' compounds (mostly oxides and carbonyls, with only two halides), ωB97M-V is off by a mean of 0.20 eV (9.8%), which passes the limit of 12% that was set beforehand, as do its trends."], "members": [{"member": "Cr(CO)4(NMe3)", "note": "In the reference determinant of B2GP-PLYP-D3(BJ), Cr(CO)4(NMe3)⁻ is a mixture of spins (⟨S²⟩ is 1.06, against 0.75 for a pure doublet), which makes B2GP-PLYP-D3(BJ) less sure.", "ωB97M-V": 0.98, "PBE0-D3(BJ)": 1.23, "r²SCAN-D4": 1.42, "B2GP-PLYP-D3(BJ)": 0.82}, {"member": "Mo(CO)4(NMe3)", "ωB97M-V": 0.97, "PBE0-D3(BJ)": 1.14, "r²SCAN-D4": 1.28, "B2GP-PLYP-D3(BJ)": 1.08}, {"member": "W(CO)4(NMe3)", "ωB97M-V": 1.14, "PBE0-D3(BJ)": 1.29, "r²SCAN-D4": 1.42, "B2GP-PLYP-D3(BJ)": 1.17}, {"member": "Fe(CO)4(NMe3)", "note": "Fe(CO)4(NMe3)⁻ has 1 stretched or broken Fe–N bond (5.08 Å). Without the long bond, its pieces are C4FeO4 (Hirshfeld charge -0.96) and C3H9N (Hirshfeld charge -0.04). So this value isn't comparable with an intact ion's. The double hybrid lies 1.37 eV outside the other functionals' range for this value. Either side may be wrong, as where one determinant describes a species badly. In the reference determinant of B2GP-PLYP-D3(BJ), Fe(CO)4(NMe3)⁻ is a mixture of spins (⟨S²⟩ is 1.76, against 0.75 for a pure doublet), which makes B2GP-PLYP-D3(BJ) less sure.", "ωB97M-V": 1.07, "PBE0-D3(BJ)": 1.36, "r²SCAN-D4": 1.49, "B2GP-PLYP-D3(BJ)": -0.3}, {"member": "Ru(CO)4(NMe3)", "note": "Ru(CO)4(NMe3)⁻ has 1 stretched or broken Ru–N bond (4.78 Å). Without the long bond, its pieces are C4O4Ru (Hirshfeld charge -0.96) and C3H9N (Hirshfeld charge -0.04). So this value isn't comparable with an intact ion's.", "ωB97M-V": 0.85, "PBE0-D3(BJ)": 1.1, "r²SCAN-D4": 1.22, "B2GP-PLYP-D3(BJ)": 1.01}], "agreement": {"margin": 0.05, "all methods": {"on_each_member's_sign": {"agree": 4, "disagree": 1}, "on_each_pair's_order": {"agree": 2, "disagree": 6, "too_close_to_tell": 2}}, "PBE0-D3(BJ) against ωB97M-V": {"on_each_member's_sign": {"agree": 5, "disagree": 0}, "on_each_pair's_order": {"agree": 7, "disagree": 1, "too_close_to_tell": 2}, "mean_difference": 0.222, "mean_absolute_difference_as_percent_of_the_mean_size": 22.2, "mean_absolute_difference_in_changes_between_members_as_percent_of_their_mean_size": 52.9}, "r²SCAN-D4 against ωB97M-V": {"on_each_member's_sign": {"agree": 5, "disagree": 0}, "on_each_pair's_order": {"agree": 7, "disagree": 1, "too_close_to_tell": 2}, "mean_difference": 0.364, "mean_absolute_difference_as_percent_of_the_mean_size": 36.3, "mean_absolute_difference_in_changes_between_members_as_percent_of_their_mean_size": 63.2}, "B2GP-PLYP-D3(BJ) against ωB97M-V": {"on_each_member's_sign": {"agree": 4, "disagree": 1}, "on_each_pair's_order": {"agree": 5, "disagree": 4, "too_close_to_tell": 1}, "mean_difference": -0.246, "mean_absolute_difference_as_percent_of_the_mean_size": 36.5, "mean_absolute_difference_in_changes_between_members_as_percent_of_their_mean_size": 489.7}}}, {"quantity": "the peak of the total cross section for ionisation by electrons, in Å²", "methods_and_checks": ["The binary-encounter-Bethe (BEB) model, on PySCF's Hartree–Fock orbitals with its threshold moved to DFT's ionisation energy, or on G₀W₀'s levels from ωB97X-D3(BJ). Both have core potentials beyond Ne. On 1 measured peak cross section of a transition metal's compound, BEB on Hartree–Fock's levels is off by 0.30 Å² (2.0%), but that is too few to judge."], "members": [{"member": "Cr(CO)4(NMe3)", "BEB on Hartree–Fock's levels": 23.8, "BEB on G₀W₀'s levels": 28.3}, {"member": "Mo(CO)4(NMe3)", "BEB on Hartree–Fock's levels": 26.2, "BEB on G₀W₀'s levels": 30.4}, {"member": "W(CO)4(NMe3)", "BEB on Hartree–Fock's levels": 26.1, "BEB on G₀W₀'s levels": 30.5}, {"member": "Fe(CO)4(NMe3)", "BEB on Hartree–Fock's levels": 23.3, "BEB on G₀W₀'s levels": 27.6}, {"member": "Ru(CO)4(NMe3)", "BEB on Hartree–Fock's levels": 25.4, "BEB on G₀W₀'s levels": 29.8}], "agreement": {"BEB on G₀W₀'s levels against BEB on Hartree–Fock's levels": {"on_each_member's_sign": {"agree": 5, "disagree": 0}, "on_each_pair's_order": {"agree": 9, "disagree": 1}, "mean_difference": 4.36, "mean_absolute_difference_as_percent_of_the_mean_size": 17.5, "mean_absolute_difference_in_changes_between_members_as_percent_of_their_mean_size": 8.6}}}, {"quantity": "the mean static electronic polarisability, in Å³", "methods_and_checks": ["ωB97M-V without its VV10 term, in PySCF, with all electrons in x2c-TZVPPall and diffuse functions. The polarisability is the electronic part alone, from the dipole in small static fields. The check that follows covers only the members that are marked as within it. On 16 measured polarisabilities (of hydrides, halides, three metallocenes and OsO4), ωB97M-V is off by a mean of 0.31 Å³ (3.6%), which passes the limit of 6% that was set beforehand, as do its trends."], "members": [{"member": "Cr(CO)4(NMe3)", "ωB97M-V": 20.9}, {"member": "Mo(CO)4(NMe3)", "ωB97M-V": 22.8}, {"member": "W(CO)4(NMe3)", "ωB97M-V": 23.5}, {"member": "Fe(CO)4(NMe3)", "ωB97M-V": 20.1}, {"member": "Ru(CO)4(NMe3)", "ωB97M-V": 21.4}]}]}